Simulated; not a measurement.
{"property": "migration barrier of a dopant or an impurity", "host": "Ge", "host_structure": "diamond-cubic", "guest": "S", "defect": "interstitial S", "charge": 0, "unpaired_electrons": 0, "choice_of_charge": "A rough first look in r²SCAN tried the charges +2, 0 and −2, and set aside +2 and −2, for which it had no lowest form that held its carriers. This one was taken as the only one left. It needn't be the stable one at a given Fermi level.", "definition": "The highest point of the lowest path that was found on which the guest can travel without end in at least one direction, counted from the defect's lowest form (a form is a relaxed local minimum), at a fixed charge and spin. As for diffusion in equilibrium, the path needn't pass through that form, though a guest that starts there has to get out of it first. The guest may take a host atom's site while that atom stays beside it (within 3.3 Å for the lowest form, unless the path has a lower one, and about 4.7 Å on the way, or 0.3 Å more in the larger cell). It leaves out the energy to form the defect, and any trapping at others.", "method": "Plane-wave PAW DFT in our DFT code, on the host's r²SCAN lattice, with the supercell fixed and all atoms free. Forms were relaxed from many starts and joined by climbing-image elastic bands, in r²SCAN at 420 eV, in 64 sites with 2×2×2 k-points. The search then went on from its low forms and hops in 216 sites with one mean-value k-point. In all it took 67 relaxations and 81 bands in r²SCAN. r²SCAN's barrier is from single points on the deciding structures, at 520 eV with 2×2×2 k-points. HSE06's adds to each of those the change from r²SCAN to HSE06 in the 64-site cell, where both relaxed the forms and the bands. HSE06 had no search of its own. The barrier has no spin polarisation. Single points at 420 eV, with the searches' k-points, then tested the lowest form and the highest saddle against r²SCAN's triplet and, if that lay under 2.5 eV above, against a start with opposite spins. Warnings about magnetism can come from those. There is no zero-point, thermal, spin–orbit or added dispersion term.", "known_errors": "Against measured barriers of interstitials, r²SCAN missed 13 in covalent semiconductors, mostly silicon, by 0.11 eV on average (at worst 0.75 too low); 5 of H, Li and He in TiO₂, SnO₂ and In₂O₃ by 0.42 eV on average (at worst 1.15 too low); and 10 loosely measured ones, most in nitrides, by 0.43 eV on average (at worst 1.15 too low). HSE06 did about as well. None was of a halogen or in HfO₂, ZrO₂ or Al₂O₃, and a measured barrier can include trapping or be along a harder direction. The search can miss a lower form or path. A second one, with other random starts and twice the effort, moved 3 of 97 barriers by over 0.1 eV. VASP, on the same structures, came within 0.02 eV of 18 r²SCAN barriers of closed-shell defects in hosts with a gap, on average, and 0.11 at worst.", "migration_barrier_eV": {"r2SCAN": 1.43, "HSE06": 1.54}, "r2SCAN_barrier_is_for_travel": "in all three dimensions", "directions": {"about": "These are r²SCAN's as relaxed, and those by extent count from form A. Directions and planes are in the conventional cell, and stand for their equivalents, which together may span more dimensions than one path does. All but the lowest had a lighter search, and so are upper bounds.", "r2SCAN_barriers_by_extent_of_travel_eV": {"in all three dimensions": 1.41}}, "path": {"about": "Structures and energies here are r²SCAN's as relaxed, before the final single points, and energies count from form A. A letter stands for all of a form's copies by symmetry, and a hop may be taken either way. Up to five of the lowest forms are listed, with those on the path. Other atoms than those named may lie well off their sites. A hop's end can differ from its form's energy, since with few k-points the copies do, and since nearly alike structures count as one form.", "forms": {"A": {"r2SCAN_energy_eV": 0.0, "is": "S between the sites. Nearest to the guest are 2 Ge at 2.19 Å."}}, "hops": [{"hop": 1, "between": ["A", "A"], "largest_moves": "S by 1.7 Å and Ge by 1.1 Å", "r2SCAN_energies_along_it_eV": [0.04, 0.43, 1.41, 0.84, 0.35, 0.2, 0.19], "is_the_highest": true}], "a_sequence_of_hops_that_repeats": [1], "at_the_highest_saddle": "Nearest to the guest are 3 Ge at 2.23 to 2.44 Å."}, "other_spins_with_energies_over_this_lowest_form": [{"unpaired_electrons": 2, "lowest_form_eV": {"r2SCAN_in_the_smaller_cell": 0.88}, "top_of_its_path_eV": {"r2SCAN_in_the_smaller_cell": 1.37}}], "r2SCAN_as_relaxed_by_sites_in_the_supercell_eV": {"64": 1.38, "216": 1.41, "64, for the larger cell's form and saddle": 1.38}, "structures": {"about": "The cells are the host's r²SCAN ones. The atoms are those within 4.5 Å of the guest, in Å from it, as r²SCAN relaxed them. The saddle needn't lie beside the lowest form.", "space_group": "Fd-3m (227)", "conventional_cell_ang": [[5.675, 0.0, 0.0], [0.0, 5.675, 0.0], [0.0, 0.0, 5.675]], "supercell_ang": [[0.0, -17.025, 0.0], [-17.025, 0.0, 0.0], [0.0, 0.0, -17.025]], "lowest_form": ["S 0.00 0.00 0.00", "Ge -1.12 -0.36 1.84", "Ge 1.12 1.84 -0.36", "Ge -2.36 -1.61 0.11", "Ge 2.36 0.12 -1.61", "Ge -0.73 -2.79 -1.36", "Ge 0.74 -1.36 -2.79", "Ge 0.67 -1.50 3.02", "Ge -0.67 3.02 -1.50", "Ge 2.08 -2.76 1.43", "Ge -2.08 1.43 -2.76", "Ge -3.53 0.01 -1.34", "Ge 3.54 -1.34 0.00", "Ge -2.22 1.49 2.94", "Ge 2.22 2.94 1.48", "Ge 0.69 -4.22 0.03", "Ge -0.69 0.03 -4.23"], "highest_saddle": ["S 0.00 0.00 0.00", "Ge 0.28 2.17 -0.42", "Ge -1.16 -0.48 -1.88", "Ge 2.06 -0.02 1.30", "Ge -2.48 -1.65 -0.19", "Ge 0.59 -1.44 2.71", "Ge -0.86 -2.85 1.26", "Ge -0.91 3.08 1.43", "Ge 0.58 -1.56 -3.16", "Ge 3.42 -1.41 -0.19", "Ge -2.24 1.41 2.65", "Ge 1.97 -2.84 -1.58", "Ge -3.68 -0.01 1.22", "Ge -2.21 1.48 -2.93", "Ge 2.17 2.97 -1.63", "Ge -0.83 0.00 4.09", "Ge 0.56 -4.26 -0.16"]}, "warnings_in_any_run_including_those_set_aside": {"cutoff_below_recommended": "The cutoff of 420 eV is below the recommended 500 eV.", "lost_moment": "An atom or the cell lost its initial magnetic moment.", "changed_spin": "The magnetic moment of an atom or the cell changed by 0.0 Bohr magnetons between two SCF runs.", "neb_electronic_states": "The barrier may be based on energies from two different electronic states.", "neb_end_point": "The last end point has a residual force of 0.0732 eV/Å, so the barrier from this end point is underestimated.", "gap_may_close": "The band gap may be spurious or overestimated because this calculation uses exact exchange with too few k-points.", "changed_filling": "Electrons may have switched bands or orbitals since an earlier SCF run."}, "run_times": ["a first look at one charge, with several r²SCAN relaxations side by side, in our DFT code (65 atoms): 836 s on 16 vCPUs (AMD EPYC).", "a stretch of the search, which is many r²SCAN relaxations and elastic bands, in our DFT code, 3 runs (65 atoms): 3,294 to 6,104 s each on 16 vCPUs (AMD EPYC).", "r²SCAN single point, in our DFT code, 6 runs (65 atoms): 39 to 80 s each on 16 vCPUs (AMD EPYC).", "a stretch of the search, which is many r²SCAN relaxations and elastic bands, in our DFT code, 7 runs (65 to 217 atoms): 2,676 to 7,953 s each on 32 vCPUs (AMD EPYC, Intel Xeon).", "r²SCAN single point, at the higher cutoff and on the finer mesh, in our DFT code, 3 runs (217 atoms): 466 to 518 s each on 16 vCPUs (AMD EPYC).", "relaxations in r²SCAN and then in HSE06, in our DFT code, 2 runs (65 atoms): 368 to 906 s each on 16 vCPUs (AMD EPYC).", "elastic bands in r²SCAN and then in HSE06, with their ends' relaxations, in our DFT code, 2 runs (65 atoms): 2,012 to 2,503 s each on 16 vCPUs (AMD EPYC).", "HSE06 single point, in our DFT code, 2 runs (65 atoms): 260 to 658 s each on 16 vCPUs (AMD EPYC).", "r²SCAN single points that test a closed shell against spin-polarised states, in our DFT code (217 atoms): 936 s on 32 vCPUs (AMD EPYC).", "r²SCAN and HSE06 single points that test a closed shell against spin-polarised states, in our DFT code, 2 runs (65 atoms): 1,896 to 2,007 s each on 16 vCPUs (AMD EPYC).", "r²SCAN single point, at the higher cutoff and on the finer mesh, in our DFT code, 2 runs (217 atoms): 504 to 522 s each on 32 vCPUs (AMD EPYC).", "elastic bands in r²SCAN and then in HSE06, with their ends' relaxations, in our DFT code (65 atoms): 2,449 s on 32 vCPUs (AMD EPYC)."]}